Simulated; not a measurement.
{"material": "LuRuB2", "space_group": "Pnma (62)", "method": "Plane-wave PAW DFT in our DFT code, on a perfect, fully ordered crystal, which may really be disordered, or stable only at another pressure or temperature. The main method, r²SCAN, relaxed it at 0 K within its space group, and searched its primitive cell for a lower electronic or magnetic state. Its Fermi surface is in r²SCAN, PBEsol, LAK (the meta-GGA of Lebeda, Aschebrock and Kümmel), HSE06 and r²SCAN with spin–orbit coupling, all from that structure and any moments, with no further search. Spin–orbit coupling is left out unless it's named. The interpolated bands were cut into sheets at a row of energies, for a thermal mean at 295 K, and Chambers's formula was summed over the electrons' semiclassical orbits on them, without magnetic breakdown. Except in any section on phonons, the scattering isn't calculated. Every state is assumed to have either the same mean free path λ or the same relaxation time, whose size then cancels from the weak-field Hall coefficient. In r²SCAN with spin–orbit coupling the sheets are the program's coarser ones, since the run with the usual ones failed. The Hall tensors for assumed scattering in r²SCAN with spin–orbit coupling, at 295 K, and any bands' parts of them, come instead from further runs, in which our own code summed the weak-field limit of Chambers's formula over the sheets' triangles, with no orbits. Those sheets were cut at the usual accuracy.", "definitions": "The Hall tensor R is that of E = (R B) × J, and is negative for electrons. Its mean is a third of its trace. The Hall density is 1/|eR|, from that mean, and counts the carriers only for a single round pocket. ρλ is the resistivity times an equal path, and its mean is that of the mean conductivity. The Hall mobility is the size of the mean R over the mean resistivity, so in an anisotropic metal it mixes directions. It's left out where the anisotropy is extreme, or puts it above the mobility for every choice of axes. The ballistic conductance is per area of the named plane. x lies along a, y in the plane of a and b, and z at right angles to both.", "tests": "Our tests, as shares of a Hall tensor's largest component (or of 0.5e-10 m³/C, if that is more), for assumed scattering: in the main method, finer meshes and sheets moved about 4,000 metals' tensors at 0 K by a median 0.3%, about one in 100 by over 10%, and the worst by 56%. Our own sum over the triangles stands in for the orbits where the usual sheets failed, where ρλ differs over tenfold between directions, or where the tensors at 0 and 295 K lie very far apart. In PBEsol, VASP with BoltzTraP2 repeated 131 cells of up to 8 atoms within a median 2.5% for equal paths and 5% for equal times, though a tenth were over about 20% off, and the worst 73%. The finer settings moved the mean transverse magnetoresistance at 100 T nm by a median 0.3% of itself and up to 20%, where it's over 0.001%. HSE06's k-mesh is twice as coarse as the others', and neither it nor the phonons' meshes were tested.", "lab_check": "Our Hall coefficients missed their lab check, which was fixed beforehand for equal paths. In 15 nonmagnetic compounds at room temperature, two of them silicides and none an aluminide, the main method's differed from the measured ones by a median 59%, with one sign wrong, and 5 of 14 elements' signs were wrong too. For equal times the compounds' differed by 57%, with no sign wrong. With the phonons' own scattering they differed by 39%, with no sign wrong, in the 14 that gave a value. Most of the measurements are of films or were read off figures, and three doubtful ones were left out. Other studies of three of our worst misses, which we looked for only afterwards, differ from those used by up to tenfold and lie nearer to ours, so these figures may overstate our errors up to twofold.", "doubts": ["Some of these results are doubtful; see the notes after them."], "with_the_phonons'_scattering": "Its phonons weren't calculated, so its stability is unchecked too.", "Hall_coefficient_at_295_K_for_assumed_scattering_1e-10_m3_C": {"r²SCAN": {"equal_mean_free_paths": {"field along a": 3.53, "field along b": 5.75, "field along c": 2.67, "mean": 3.99}, "equal_relaxation_times": {"field along a": 2.92, "field along b": 4.85, "field along c": 4.6, "mean": 4.13}}, "PBEsol": {"equal_mean_free_paths": {"field along a": 3.65, "field along b": 5.2, "field along c": 2.32, "mean": 3.72}, "equal_relaxation_times": {"field along a": 3.53, "field along b": 4.49, "field along c": 4.47, "mean": 4.16}}, "LAK": {"equal_mean_free_paths": {"field along a": 4.29, "field along b": 6.23, "field along c": 2.97, "mean": 4.5}, "equal_relaxation_times": {"field along a": 2.83, "field along b": 4.62, "field along c": 5.06, "mean": 4.17}}, "HSE06": {"equal_mean_free_paths": {"field along a": 3.71, "field along b": 8.32, "field along c": 4.75, "mean": 5.59}, "equal_relaxation_times": {"field along a": 2.02, "field along b": 5.21, "field along c": 5.22, "mean": 4.15}}, "r²SCAN with spin–orbit coupling": {"equal_mean_free_paths": {"field along a": 3.33, "field along b": 7.25, "field along c": 2.43, "mean": 4.33}, "equal_relaxation_times": {"field along a": 3.71, "field along b": 6.87, "field along c": 4.81, "mean": 5.13}}}, "its_mean_for_equal_paths": {"sign": "All 5 methods with a value have it positive, though they share that assumption.", "range_across_methods_1e-10_m3_C": 1.87, "as_percent_of_their_mean_size": 42.0}, "from_that_mean": {"r²SCAN": {"sign": "as of holes", "Hall_density_1e22_per_cm3": 1.57, "Hall_density_per_atom": 0.186, "Hall_mobility_for_each_nm_of_path_cm2_V_s": 1.83}, "PBEsol": {"sign": "as of holes", "Hall_density_1e22_per_cm3": 1.68, "Hall_density_per_atom": 0.199, "Hall_mobility_for_each_nm_of_path_cm2_V_s": 1.78}, "LAK": {"sign": "as of holes", "Hall_density_1e22_per_cm3": 1.39, "Hall_density_per_atom": 0.165, "Hall_mobility_for_each_nm_of_path_cm2_V_s": 2.02}, "HSE06": {"sign": "as of holes", "Hall_density_1e22_per_cm3": 1.12, "Hall_density_per_atom": 0.132, "Hall_mobility_for_each_nm_of_path_cm2_V_s": 2.19}, "r²SCAN with spin–orbit coupling": {"sign": "as of holes", "Hall_density_1e22_per_cm3": 1.44, "Hall_density_per_atom": 0.171, "Hall_mobility_for_each_nm_of_path_cm2_V_s": 1.8}}, "by_band_in_r²SCAN_for_equal_paths": {"about": "The bands near the Fermi level, upwards in energy, but for those with next to no part. Two that a screw axis sticks together on a face of the zone count as one.", "bands": [{"percent_of_the_conductivity": 52.1, "part_of_the_mean_Hall_coefficient_1e-10_m3_C": 9.08}, {"percent_of_the_conductivity": 47.9, "part_of_the_mean_Hall_coefficient_1e-10_m3_C": -5.1}]}, "magnetoresistance": {"about": "The rise of the resistivity in a field, in % and to no finer than 0.001, for equal paths. It depends only on the field times the path. A mean is over fields and currents along x, y and z. These values have no lab check.", "transverse_mean": {"r²SCAN": {"100 T nm": 2.5, "1000 T nm": 64.0}, "PBEsol": {"100 T nm": 2.4, "1000 T nm": 62.0}, "LAK": {"100 T nm": 2.2, "1000 T nm": 61.0}, "HSE06": {"100 T nm": 1.8, "1000 T nm": 60.0}, "r²SCAN with spin–orbit coupling": {"100 T nm": 2.8, "1000 T nm": 72.0}}, "longitudinal_mean": {"r²SCAN": {"100 T nm": 1.3, "1000 T nm": 20.0}, "PBEsol": {"100 T nm": 1.2, "1000 T nm": 20.0}, "LAK": {"100 T nm": 1.1, "1000 T nm": 18.0}, "HSE06": {"100 T nm": 0.8, "1000 T nm": 16.0}, "r²SCAN with spin–orbit coupling": {"100 T nm": 0.96, "1000 T nm": 15.0}}, "in_r²SCAN_at_100_T_nm": {"field along x": {"current along x": 1.4, "current along y": 2.7, "current along z": 4.0}, "field along y": {"current along x": 2.3, "current along y": 1.3, "current along z": 2.3}, "field along z": {"current along x": 1.7, "current along y": 1.9, "current along z": 1.0}}}, "Fermi_surface": {"r²SCAN": {"rho_lambda_1e-16_ohm_m2": {"along a": 22.3, "along b": 19.9, "along c": 23.4, "mean": 21.8}, "mean_speed_1e5_m_s": 2.01, "ballistic_conductance_1e15_S_m2": {"(001)": 0.328, "(100)": 0.336, "(010)": 0.363, "(110)": 0.348, "(101)": 0.331, "(011)": 0.354, "(111)": 0.35}}, "PBEsol": {"rho_lambda_1e-16_ohm_m2": {"along a": 20.7, "along b": 19.6, "along c": 22.6, "mean": 20.9}, "mean_speed_1e5_m_s": 1.96, "ballistic_conductance_1e15_S_m2": {"(001)": 0.341, "(100)": 0.357, "(010)": 0.373, "(110)": 0.362, "(101)": 0.349, "(011)": 0.364, "(111)": 0.364}}, "LAK": {"rho_lambda_1e-16_ohm_m2": {"along a": 24.4, "along b": 20.2, "along c": 22.7, "mean": 22.3}, "mean_speed_1e5_m_s": 2.09, "ballistic_conductance_1e15_S_m2": {"(001)": 0.332, "(100)": 0.315, "(010)": 0.357, "(110)": 0.335, "(101)": 0.32, "(011)": 0.351, "(111)": 0.341}}, "HSE06": {"rho_lambda_1e-16_ohm_m2": {"along a": 27.1, "along b": 24.5, "along c": 25.1, "mean": 25.5}, "mean_speed_1e5_m_s": 2.59, "ballistic_conductance_1e15_S_m2": {"(001)": 0.298, "(100)": 0.283, "(010)": 0.302, "(110)": 0.287, "(101)": 0.285, "(011)": 0.301, "(111)": 0.296}}, "r²SCAN with spin–orbit coupling": {"rho_lambda_1e-16_ohm_m2": {"along a": 25.1, "along b": 22.0, "along c": 25.5, "mean": 24.1}, "mean_speed_1e5_m_s": 1.89, "ballistic_conductance_1e15_S_m2": {"(001)": 0.298, "(100)": 0.298, "(010)": 0.327, "(110)": 0.314, "(101)": 0.298, "(011)": 0.32, "(111)": 0.317}}}, "at_0_K": {"Hall_coefficient_1e-10_m3_C": {"r²SCAN": {"equal_mean_free_paths": {"field along a": 5.91, "field along b": 8.71, "field along c": 2.87, "mean": 5.83}, "equal_relaxation_times": {"field along a": 4.24, "field along b": 8.45, "field along c": 4.68, "mean": 5.79}}}, "largest_change_of_a_component_with_finer_meshes_and_sheets_in_r²SCAN": {"equal_mean_free_paths": {"1e-10_m3_C": 0.018, "percent_of_the_largest_component": 0.2}, "equal_relaxation_times": {"1e-10_m3_C": 0.005, "percent_of_the_largest_component": 0.1}}}, "copper_calculated_likewise": {"Hall_coefficient_at_295_K_1e-10_m3_C": {"with_the_phonons'_scattering": {"r²SCAN": -0.399, "PBEsol": -0.389, "RPBE": -0.477}, "equal_mean_free_paths": {"r²SCAN": -0.357, "PBEsol": -0.358, "LAK": -0.35, "HSE06": -0.375}, "equal_relaxation_times": {"r²SCAN": -0.452, "PBEsol": -0.453, "LAK": -0.444, "HSE06": -0.472}}, "transverse_magnetoresistance_at_100_T_nm_percent": {"r²SCAN": 0.027, "PBEsol": 0.027, "LAK": 0.027, "HSE06": 0.028}}, "structure_in_r²SCAN": {"conventional_cell": {"lengths_A": [5.7883, 5.2361, 6.2611], "angles_deg": [90.0, 90.0, 90.0]}, "primitive_vectors_A": [[5.7883, 0.0, 0.0], [0.0, 5.2361, 0.0], [0.0, 0.0, 6.2611]], "fractional_sites": [["Lu", 0.0109, 0.25, 0.1664], ["Lu", 0.4891, 0.75, 0.6664], ["Lu", 0.9891, 0.75, 0.8336], ["Lu", 0.5109, 0.25, 0.3336], ["Ru", 0.1808, 0.25, 0.6809], ["Ru", 0.3192, 0.75, 0.1809], ["Ru", 0.8192, 0.75, 0.3191], ["Ru", 0.6808, 0.25, 0.8191], ["B", 0.1361, 0.583, 0.4634], ["B", 0.3639, 0.417, 0.9634], ["B", 0.8639, 0.083, 0.5366], ["B", 0.6361, 0.917, 0.0366], ["B", 0.8639, 0.417, 0.5366], ["B", 0.6361, 0.583, 0.0366], ["B", 0.1361, 0.917, 0.4634], ["B", 0.3639, 0.083, 0.9634]]}, "notes_on_the_results": {"doubts": ["In HSE06 the program warned of a possible lower state, with a gap or unpaired spins, though true metals can get that warning too. None was searched for."]}, "run_times": ["r²SCAN relaxation of the crystal, with a search for lower electronic states, in our DFT code (16 atoms): 322 s on 32 vCPUs (Intel Xeon).", "r²SCAN Fermi sheets at 295 K, with their orbits in a magnetic field, in our DFT code (16 atoms): 321 s on 16 vCPUs (AMD EPYC).", "r²SCAN Fermi sheets at 0 K, with their orbits in a magnetic field, in our DFT code, 2 runs (16 atoms): 116 to 219 s each on 16 vCPUs (Intel Xeon).", "PBEsol Fermi sheets at 295 K, with their orbits in a magnetic field, in our DFT code (16 atoms): 481 s on 16 vCPUs (Intel Xeon).", "LAK Fermi sheets at 295 K, with their orbits in a magnetic field, in our DFT code (16 atoms): 413 s on 16 vCPUs (Intel Xeon).", "HSE06 Fermi sheets at 295 K, with their orbits in a magnetic field, in our DFT code (16 atoms): 270 s on 16 vCPUs (AMD EPYC).", "r²SCAN with spin–orbit coupling Fermi sheets at 295 K, with their orbits in a magnetic field, in our DFT code, in which at least one calculation stopped for want of memory: 540 s on 16 vCPUs (Intel Xeon).", "r²SCAN with spin–orbit coupling Fermi sheets at 295 K, with their orbits in a magnetic field, in our DFT code (16 atoms): 371 s on 16 vCPUs (Intel Xeon).", "r²SCAN with spin–orbit coupling Fermi sheets at 295 K, for the sum over their triangles, in our DFT code, 2 runs (16 atoms): 167 to 695 s each on 16 vCPUs (AMD EPYC)."]}